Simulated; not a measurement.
{"formula": "Mg3HgS4", "space_group": "Pmn2_1", "property": "point defect", "of": {"defect": "Co on Mg's site", "site": ["Mg", "2a", 0, 0.1684, 0]}, "method": {"name": "HSE06 supercell at one k-point, with the atoms held where r²SCAN left them after a search in PBEsol, and corrected for its size", "program": "VASP 6.6.1, with our DFT code for the band gap and the permittivities, and pydefect 0.10.1 for the correction", "known_error": "Twelve levels of V to Ni in five semiconductors, none an oxide or halide, lay 0.2 eV too near the valence band on average and up to 0.75."}, "notes": ["Where Co has a partly filled d or f shell, its levels are less sure, since its structures and spins come from semilocal functionals, and a hybrid too can misplace such a shell.", "Only the nearest neighbours are listed, so longer bonds may be left out.", "The remaining notes are on the crystal's structure and ground state.", "The gap in r²SCAN is typically 20 to 30% too narrow, by our tests."], "caution": "Some of these results are doubtful; see the notes after them.", "structure": {"cell": {"a": 8.114, "b": 7.025, "c": 6.585}, "sites": [["Mg", "2a", 0, 0.1684, 0], ["Mg", "4b", 0.2501, 0.6662, 0.0005], ["Hg", "2a", 0, 0.8333, 0.4975], ["S", "2a", 0, 0.1791, 0.6277], ["S", "2a", 0, 0.8351, 0.1064], ["S", "4b", 0.2413, 0.3389, 0.1282]], "relaxed_in": "r²SCAN", "starting_structure": "a calculated one from the Alexandria database"}, "values": {"host_band_gap_eV": 3.22, "stable_charges": [1, 0], "transition_levels": [{"charges": "+1/0", "above_valence_band_eV": 0.2, "below_conduction_band_eV": 3.02}]}, "ground_state": {"method": "r²SCAN", "program": "our DFT code", "energy_above_hull_meV_per_atom": 29, "magnetic_order": "none"}, "notes_on_the_results": {"notes": ["Charges from +3 to −3 were calculated, in a supercell of 48 atoms whose images lie 9.6 Å apart. There, at one mean-value k-point, away from Γ, VASP relaxed 40 defect structures with PBEsol, and then, with r²SCAN, the best at each charge that the defect held. A relaxation stops, often at its first step in the second functional, once it is predicted to gain under 4 meV more in the first or 8 meV in the second, and that gain is counted. One that runs out of steps may have up to 50 meV left. The size correction (after Kumagai and Oba) uses a static permittivity of 8.0 to 8.7 by axis. Of two sites it is on the one that is lowest at a charge of +1, by 0.09 eV in PBEsol. Its other charges were started only there, and on another site its levels may differ.", "VASP then ran HSE06 on four of the defect's structures and on the perfect cell, with the atoms held. Those are the states that were stable in r²SCAN or might become so, with any other spin that lay lowest in PBEsol but that neither of the two could hold, and the hybrid hasn't tested any other charge. The valence-band top is the perfect cell's highest level, moved by r²SCAN's step from its k-point to the true top, and the gap of 3.2 eV is HSE06's by our DFT code. These values leave out spin–orbit coupling, which hardly changes the ground state's gap.", "As the Fermi level rises through the gap, the defect's charge goes from +1 to 0. (+1/0) lies 0.20 eV above the valence-band top and 3.02 eV below the conduction-band bottom. No negative state was found to be stable in the gap (though the crossing (0/−1) lies only 0.29 eV inside the conduction band).", "Counting from the valence-band top, the study from r²SCAN's energies, in the same gap, has (+2/+1) at 0.03 eV; (+1/0) at 0.75 eV; (0/−1) at 3.15 eV.", "At a charge of +1, with four unpaired electrons and 80% of the atoms' spin on one Co, it has 4 S at 2.28 Å, where Mg had 4 S at 2.45 Å. At a charge of 0, with three unpaired electrons and 94% of the atoms' spin on one Co, it has 4 S at 2.33 Å, where Mg had 4 S at 2.45 Å.", "HSE06 often makes so wide a gap too narrow, by a few tenths of an eV or, in the widest, by over 2 eV, so levels may lie further from one edge or both than is given, and one just inside the true gap may be missed."]}, "run_times": {"this_property": ["Our DFT code, r²SCAN single point (16 atoms, 36 k-points): 15 s on 4 vCPUs (AMD EPYC).", "Our DFT code, HSE06 single point (16 atoms, 36 k-points): 96 s on 16 vCPUs (AMD EPYC).", "Our DFT code, r²SCAN single point with band energies (16 atoms, 54 k-points, bands at 4 k-points): 17 s on 4 vCPUs (AMD EPYC).", "Our DFT code, r²SCAN DFPT Γ-point phonons, permittivity and Born charges with their ground state (16 atoms, 48 k-points, further k-points of its own for the field's response): 66 s on 16 vCPUs (AMD EPYC).", "pydefect, finite-size charge corrections, 47 runs: 2 to 3 s each on 4 vCPUs, summing to 1.8 min.", "Its runs, timed or not, include those on the perfect crystal, and the semilocal search for the defect's structures."]}}